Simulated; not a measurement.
{"formula": "Pt9SnSb2", "space_group": "P2/m", "property": "relaxed structure and formation energy", "method": {"name": "r²SCAN", "program": "our DFT code", "known_error": "On alloys and other crystals with few anions or none in our tests, it missed measured formation enthalpies by 0.05 eV per atom and volumes by 1.5% on average. Its competing phases and elements may have used any of our builds. Put on one zero, their energies agreed within 0.13 meV per atom in nine of ten, but about one magnetic run in fifty ended in another state."}, "notes": ["DFT took every step of the relaxation. No distortion of lower symmetry was looked for, except any that an order of spins or orbitals brings, so the crystal may be unstable against one.", "The values with spin–orbit coupling rest on a further run, with no atom moved. All the others leave it out. In our tests on six compounds, our DFT code and VASP differed by 0.01 eV per atom on average in the coupling's effect on the formation energy.", "The hull is built from a list of measured and predicted phases of these elements, in the same method. Most of those were relaxed by a learned potential and then loosely by DFT, which in a few left the potential's cell as it was.", "In our tests the cohesive energies of 22 transition metals missed by 0.4 eV per atom on average, and a compound carries its elements' errors in proportion.", "The states at the Fermi level are averaged over about 0.1 eV.", "A label such as Pt1 counts that element's sites, in the structure's order.", "The formation energy is relative to fcc Pt, grey Sn and rhombohedral Sb.", "Our list of phases has no other structure of this formula, so none was compared.", "r²SCAN puts grey tin, the reference for Sn, about 0.1 eV per atom too far below white tin, the metal (against the real difference in Mehl et al., arXiv:2010.07168). So a metal's formation energy can be about 0.1 eV too high for each Sn atom, as our fit to measured intermetallics also finds, with a wide scatter. That changes its energy above the hull only where elemental Sn is a competing phase."], "caution": "Some of these results are doubtful; see the notes after them.", "structure": {"cell": {"a": 4.082, "b": 3.906, "c": 12.618, "beta": 94.13}, "sites": [["Pt", "1a", 0, 0, 0], ["Pt", "1e", 0.5, 0.5, 0], ["Pt", "1f", 0, 0.5, 0.5], ["Pt", "2m", 0.0374, 0, 0.6583], ["Pt", "2n", 0.0764, 0.5, 0.821], ["Pt", "2n", 0.4537, 0.5, 0.3361], ["Sn", "1g", 0.5, 0, 0.5], ["Sb", "2m", 0.4518, 0, 0.166]], "relaxed_in": "r²SCAN", "before_relaxation": {"source": "a calculated one from the Alexandria database", "space_group": "P2/m", "cell": {"a": 4.13, "b": 3.927, "c": 12.679, "beta": 93.89}, "sites": [["Pt", "1a", 0, 0, 0], ["Pt", "1e", 0.5, 0.5, 0], ["Pt", "1f", 0, 0.5, 0.5], ["Pt", "2m", 0.034, 0, 0.6594], ["Pt", "2n", 0.0672, 0.5, 0.8231], ["Pt", "2n", 0.4581, 0.5, 0.3355], ["Sn", "1g", 0.5, 0, 0.5], ["Sb", "2m", 0.4562, 0, 0.1662]]}}, "values": {"formation_energy_eV_per_atom": -0.201, "energy_above_hull_meV_per_atom": 106, "cohesive_energy_eV_per_atom": 5.16, "band_gap_eV": 0.0, "states_at_fermi_level_per_eV_per_atom": 0.47, "unenhanced_sommerfeld_coefficient_mJ_per_K2_per_mol_of_atoms": 1.11, "density_g_per_cm3": 17.53, "volume_Å3_per_atom": 16.72, "magnetic_order": "none", "formation_energy_with_spin_orbit_eV_per_atom": -0.161, "band_gap_with_spin_orbit_eV": 0.0, "states_at_fermi_level_with_spin_orbit_per_eV_per_atom": 0.48, "dimensions_of_bonding": 3, "is_polar": false, "nearest_neighbours_Å": {"Pt–Sb": 2.69, "Pt–Pt": 2.74, "Pt–Sn": 2.82}, "neighbours": {"Pt1": "4 Sb (2 at 2.69 and 2 at 3.17 Å) and 8 Pt (4 at 2.82 and 4 at 3.02 Å) [cuboctahedron]", "Pt2": "8 Pt (2 at 2.74, 4 at 2.82 and 2 at 3.38 Å) and 4 Sb at 2.88 Å [cuboctahedron]", "Pt3": "8 Pt (4 at 2.79, 2 at 2.87 and 2 at 2.93 Å) and 4 Sn at 2.82 Å [cuboctahedron]", "Pt4": "8 Pt at 2.79 to 2.85 Å, 2 Sn at 2.85 and 2.86 Å and 2 Sb at 2.93 and 3.09 Å [cuboctahedron]", "Pt5": "4 Sb (2 at 2.74 and 2 at 2.92 Å) and 8 Pt at 2.74 to 3.38 Å [cuboctahedron]", "Pt6": "8 Pt at 2.80 to 2.93 Å, 2 Sn at 2.84 Å and 2 Sb at 2.90 Å [cuboctahedron]", "Sn": "12 Pt at 2.82 to 2.86 Å [cuboctahedron]", "Sb": "12 Pt at 2.69 to 3.17 Å [cuboctahedron]"}, "shortest_distances_of_other_pairs_Å": {"Sn–Sn": 3.91, "Sb–Sb": 3.91}, "lowest_mixture_of_other_formulas": [{"formula": "Pt5Sb2", "space_group": "Cmcm", "share_of_atoms": 0.583, "formation_energy_eV_per_atom": -0.302, "structure_is_by_analogy": true}, {"formula": "Pt3Sn", "space_group": "Pm-3m", "share_of_atoms": 0.333, "formation_energy_eV_per_atom": -0.393, "structure_is_from": "the Materials Project"}, {"formula": "Pt", "share_of_atoms": 0.083}], "energy_above_that_mixture_meV_per_atom": 106, "lower_form_from_a_second_start": {"space_group": "P2/m", "cell": {"a": 4.299, "b": 3.67, "c": 13.045, "beta": 100.63}, "sites": [["Pt", "1a", 0, 0, 0], ["Pt", "1e", 0.5, 0.5, 0], ["Pt", "1f", 0, 0.5, 0.5], ["Pt", "2m", 0.0627, 0, 0.6722], ["Pt", "2n", -0.0118, 0.5, 0.834], ["Pt", "2n", 0.4498, 0.5, 0.3468], ["Sn", "1g", 0.5, 0, 0.5], ["Sb", "2m", 0.4855, 0, 0.1662]]}}, "notes_on_the_results": {"notes": ["Started from a learned potential's guess instead, DFT relaxes the crystal into another form, with space group P2/m and 16.86 Å³ per atom, which is 15 meV per atom lower, and which the energy above the hull doesn't count.", "Neighbours in that form: Pt1 has 4 Sb (2 at 2.72 and 2 at 3.37 Å) and 8 Pt at 2.83 Å. Pt2 has 8 Pt (2 at 2.79, 4 at 2.83 and 2 at 3.28 Å) and 4 Sb at 2.85 Å. Pt3 has 8 Pt (2 at 2.80, 4 at 2.87 and 2 at 3.03 Å) and 4 Sn at 2.83 Å [cuboctahedron]. Pt4 has 1 Sb at 2.59 Å, 8 Pt at 2.83 to 2.87 Å and 2 Sn at 2.98 and 3.18 Å. Pt5 has 7 Pt (6 at 2.73 to 2.86 and 1 at 3.28 Å) and 4 Sb (2 at 2.74 and 2 at 2.91 Å). Pt6 has 2 Sn at 2.69 Å, 7 Pt at 2.73 to 3.03 Å and 2 Sb at 3.01 Å. Sn has 12 Pt at 2.69 to 3.18 Å [cuboctahedron]. Sb has 12 Pt at 2.59 to 3.44 Å. The shortest Sn–Sn distance is 3.67 Å and Sb–Sb 3.67 Å.", "The other values and the later notes are of the crystal, and not of that form.", "No lower state came from starting with parallel spins."]}, "run_times": {"relaxation_and_ground_state": ["The learned potential PET-MAD, first guess at the structure, which DFT may not use (12 atoms): 17 s on 4 vCPUs (AMD EPYC).", "Our DFT code, r²SCAN single point, 4 runs (12 atoms): from 29 s (168 k-points, light settings) to 32 s (50 k-points, spin-polarised) on 4 vCPUs (Intel Xeon), summing to 2.0 min.", "Our DFT code, r²SCAN single point, 6 runs (12 atoms): from 14 s to 25 s (both of those: 168 k-points, spin-polarised, light settings) on 16 vCPUs (Intel Xeon), summing to 1.9 min.", "Our DFT code, r²SCAN relaxation, 4 runs (12 atoms): from 11 s (84 k-points, 5 steps) to 51 s (196 k-points, 14 steps) on 16 vCPUs (Intel Xeon), summing to 2.1 min.", "Our DFT code, r²SCAN single point with band energies (12 atoms, 210 k-points, bands at 315 k-points): 33 s on 16 vCPUs (Intel Xeon).", "Our DFT code, r²SCAN single point with density of states (12 atoms, 96 k-points, 768-point k-mesh for the density of states): 9 s on 16 vCPUs (AMD EPYC).", "Our DFT code, r²SCAN+SOC single point with density of states (12 atoms, 96 k-points, 768-point k-mesh for the density of states): 55 s on 16 vCPUs (Intel Xeon).", "Together these used 1.7 vCPU-hours."]}}